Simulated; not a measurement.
{"material": "amorphous Zr₀.₆Sc₀.₄O₁.₈ on 4H-SiC", "family": "amorphous insulators on GaN and silicon carbide", "design": {"channel": "4H-SiC", "host": "Zr", "guest": "Sc", "share": 0.4, "nitrogen": 0}, "what": "one periodic stack of amorphous Zr₀.₆Sc₀.₄O₁.₈ and 4H-SiC(0001), with two interfaces", "formula": "Sc14Zr21C120H24O75Si120", "method": "Quenched from the melt with the learned potential PET-MAD, and partly relaxed in r²SCAN with the channel's inner planes held. The barriers use this stack's line-up, HSE06 edges for the channel, and dielectric-dependent PBE0 edges for the vibrating glass. The channel is two mirrored halves, whose backs are capped with hydrogen and face each other across a gap.", "check_against_measurements": {"summary": "Barriers for holes were compared with 18 photoemission values from three groups, mostly of simple oxides on GaN. A change of insulator within one group's values was 0.63 eV off, against 1.03 eV for predicting no change, but among the metal oxides alone it was hardly better than predicting no change. Barriers for electrons failed the same check (1.6 eV off, no better than no change), and oxynitrides, the interface's own dipole and the other properties are unchecked.", "properties": {"barrier for holes": {"bar": "missed, with an error in a change of 0.63 eV, where 0.5 was allowed and predicting no change gives 1.03", "least_change_taken_as_resolved": "0.65 eV"}}, "failed": {"barrier for electrons": "an error in a change of 1.63 eV, against a bar of 0.50 and 1.60 for predicting no change"}}, "known_limit": "Against 12 measured cases on GaN and SiC, ten of this method's conduction edges were within about 0.8 eV, as often high as low. MgO's was about 3 eV too low, and that of an oxide of Al and Ti 1.5 eV too high. So a change in the barrier for electrons between insulators was no better than predicting none.", "caveats": ["By our own rule, a cell is partly crystallised if its cations' strongest Bragg peak is over half a perfect crystal's. Glassy ones have 0.15 to 0.4 of it, and some lie between.", "The hybrid's gaps of these glasses can miss those of real films by about 2 eV either way. Silica's is 9.9 eV against a measured 8.9 (Afanas'ev and Stesmans, 2000), and MgO's barriers on GaN are 2.3 eV for holes and 0.1 for electrons, against a measured 1.2 and 2.8 (Supardan and colleagues, 2019)."], "quench_ps": 13.8, "partly_crystallised": false, "strongest_bragg_peak_of_the_cations": 0.265, "barriers_ev": {"electrons": 0.83, "holes": 1.725}, "r2scan_gap_at_one_k_point_ev": 2.679, "largest_force_left_ev_angstrom": 0.138, "structure_from_learned_potential": {"lattice_angstrom": [[9.228, 5.328, 0.0], [-9.228, 5.328, 0.0], [0.0, 0.0, 43.749]], "sites_fractional": [["Si", 0.0024, 0.4982, 0.6278], ["Si", 0.1679, 0.8341, 0.6262], ["Si", 0.0026, 0.9989, 0.6265], ["Si", 0.1689, 0.3328, 0.6264], ["Si", 0.335, 0.6691, 0.6254], ["Si", 0.3373, 0.1665, 0.6252], ["Si", 0.5024, 0.5, 0.6262], ["Si", 0.669, 0.8331, 0.6267], ["Si", 0.5047, 0.0012, 0.6257], ["Si", 0.6698, 0.3342, 0.6265], ["Si", 0.8355, 0.6667, 0.6271], ["Si", 0.8355, 0.1666, 0.6273], ["C", 0.1663, 0.6662, 0.6123], ["C", 0.3361, 0.9992, 0.6118], ["C", 0.1682, 0.1661, 0.6121], ["C", 0.3349, 0.5003, 0.6125], ["C", 0.5033, 0.8341, 0.6117], ["C", 0.5033, 0.3343, 0.6119], ["C", 0.6689, 0.6665, 0.6124], ["C", 0.8361, 0.0009, 0.6127], ["C", 0.6707, 0.1684, 0.6123], ["C", 0.8365, 0.5007, 0.6129], ["C", 0.0008, 0.8327, 0.6123], ["C", 0.0018, 0.3321, 0.6126], ["Si", 0.1661, 0.6664, 0.569], ["Si", 0.3337, 0.9995, 0.5687], ["Si", 0.1664, 0.1665, 0.5689], ["Si", 0.3334, 0.4998, 0.5689], ["Si", 0.5006, 0.8336, 0.5687], ["Si", 0.5009, 0.3338, 0.5688], ["Si", 0.6671, 0.6666, 0.569], ["Si", 0.8339, 0.0004, 0.5691], ["Si", 0.6676, 0.1671, 0.5689], ["Si", 0.8339, 0.5002, 0.5693], ["Si", 0.9998, 0.8331, 0.5689], ["Si", 0.0, 0.3329, 0.5692], ["C", 0.1667, 0.5, 0.5546], ["C", 0.3333, 0.8333, 0.5546], ["C", 0.1667, 1.0, 0.5546], ["C", 0.3333, 0.3333, 0.5546], ["C", 0.5, 0.6667, 0.5546], ["C", 0.5, 0.1667, 0.5546], ["C", 0.6667, 0.5, 0.5546], ["C", 0.8333, 0.8333, 0.5546], ["C", 0.6667, 1.0, 0.5546], ["C", 0.8333, 0.3333, 0.5546], ["C", 0.0, 0.6667, 0.5546], ["C", 0.0, 0.1667, 0.5546], ["Si", 0.1667, 0.5, 0.5113], ["Si", 0.3333, 0.8333, 0.5113], ["Si", 0.1667, 1.0, 0.5113], ["Si", 0.3333, 0.3333, 0.5113], ["Si", 0.5, 0.6667, 0.5113], ["Si", 0.5, 0.1667, 0.5113], ["Si", 0.6667, 0.5, 0.5113], ["Si", 0.8333, 0.8333, 0.5113], ["Si", 0.6667, 1.0, 0.5113], ["Si", 0.8333, 0.3333, 0.5113], ["Si", 0.0, 0.6667, 0.5113], ["Si", 0.0, 0.1667, 0.5113], ["C", 0.1667, 0.6667, 0.4969], ["C", 0.3333, 0.0, 0.4969], ["C", 0.1667, 0.1667, 0.4969], ["C", 0.3333, 0.5, 0.4969], ["C", 0.5, 0.8333, 0.4969], ["C", 0.5, 0.3333, 0.4969], ["C", 0.6667, 0.6667, 0.4969], ["C", 0.8333, 0.0, 0.4969], ["C", 0.6667, 0.1667, 0.4969], ["C", 0.8333, 0.5, 0.4969], ["C", 0.0, 0.8333, 0.4969], ["C", 0.0, 0.3333, 0.4969], ["Si", 0.1667, 0.6667, 0.4537], ["Si", 0.3333, 0.0, 0.4537], ["Si", 0.1667, 0.1667, 0.4537], ["Si", 0.3333, 0.5, 0.4537], ["Si", 0.5, 0.8333, 0.4537], ["Si", 0.5, 0.3333, 0.4537], ["Si", 0.6667, 0.6667, 0.4537], ["Si", 0.8333, 0.0, 0.4537], ["Si", 0.6667, 0.1667, 0.4537], ["Si", 0.8333, 0.5, 0.4537], ["Si", 0.0, 0.8333, 0.4537], ["Si", 0.0, 0.3333, 0.4537], ["C", 1.0, 0.5, 0.4395], ["C", 0.1667, 0.8333, 0.4395], ["C", 0.0, 0.0, 0.4395], ["C", 0.1667, 0.3333, 0.4395], ["C", 0.3333, 0.6667, 0.4395], ["C", 0.3333, 0.1667, 0.4395], ["C", 0.5, 0.5, 0.4395], ["C", 0.6667, 0.8333, 0.4395], ["C", 0.5, 1.0, 0.4395], ["C", 0.6667, 0.3333, 0.4395], ["C", 0.8333, 0.6667, 0.4395], ["C", 0.8333, 0.1667, 0.4395], ["Si", 1.0, 0.5, 0.3962], ["Si", 0.1667, 0.8333, 0.3962], ["Si", 0.0, 0.0, 0.3962], ["Si", 0.1667, 0.3333, 0.3962], ["Si", 0.3333, 0.6667, 0.3962], ["Si", 0.3333, 0.1667, 0.3962], ["Si", 0.5, 0.5, 0.3962], ["Si", 0.6667, 0.8333, 0.3962], ["Si", 0.5, 1.0, 0.3962], ["Si", 0.6667, 0.3333, 0.3962], ["Si", 0.8333, 0.6667, 0.3962], ["Si", 0.8333, 0.1667, 0.3962], ["C", 0.1667, 0.6667, 0.3818], ["C", 0.3333, 0.0, 0.3818], ["C", 0.1667, 0.1667, 0.3818], ["C", 0.3333, 0.5, 0.3818], ["C", 0.5, 0.8333, 0.3818], ["C", 0.5, 0.3333, 0.3818], ["C", 0.6667, 0.6667, 0.3818], ["C", 0.8333, 0.0, 0.3818], ["C", 0.6667, 0.1667, 0.3818], ["C", 0.8333, 0.5, 0.3818], ["C", 0.0, 0.8333, 0.3818], ["C", 0.0, 0.3333, 0.3818], ["H", 0.1667, 0.6667, 0.3573], ["H", 0.3333, 0.0, 0.3573], ["H", 0.1667, 0.1667, 0.3573], ["H", 0.3333, 0.5, 0.3573], ["H", 0.5, 0.8333, 0.3573], ["H", 0.5, 0.3333, 0.3573], ["H", 0.6667, 0.6667, 0.3573], ["H", 0.8333, 0.0, 0.3573], ["H", 0.6667, 0.1667, 0.3573], ["H", 0.8333, 0.5, 0.3573], ["H", 0.0, 0.8333, 0.3573], ["H", 0.0, 0.3333, 0.3573], ["Si", 0.999, 0.5032, 0.9994], ["Si", 0.1654, 0.8379, 0.9992], ["Si", 0.9977, 0.0035, 0.0001], ["Si", 0.1672, 0.3375, 0.9987], ["Si", 0.3317, 0.6703, 0.999], ["Si", 0.3312, 0.1715, 0.0], ["Si", 0.4988, 0.503, 0.9991], ["Si", 0.6667, 0.8404, 0.9987], ["Si", 0.4972, 0.002, 0.9996], ["Si", 0.6628, 0.3341, 0.0006], ["Si", 0.8328, 0.6694, 0.0003], ["Si", 0.8341, 0.1702, 0.9999], ["C", 0.1646, 0.6703, 0.0135], ["C", 0.3313, 0.0032, 0.0136], ["C", 0.1651, 0.1705, 0.014], ["C", 0.3325, 0.5035, 0.0135], ["C", 0.4981, 0.8357, 0.0138], ["C", 0.4979, 0.3361, 0.0145], ["C", 0.6661, 0.6708, 0.013], ["C", 0.8329, 0.0041, 0.0146], ["C", 0.6656, 0.1678, 0.014], ["C", 0.8324, 0.5017, 0.0141], ["C", 0.9995, 0.8362, 0.0141], ["C", 0.0006, 0.3375, 0.0134], ["Si", 0.1663, 0.6674, 0.0572], ["Si", 0.3329, 0.0003, 0.0573], ["Si", 0.1664, 0.1676, 0.0573], ["Si", 0.3331, 0.5006, 0.0571], ["Si", 0.4997, 0.8336, 0.0571], ["Si", 0.4995, 0.3338, 0.0576], ["Si", 0.6664, 0.6674, 0.057], ["Si", 0.8332, 0.0007, 0.0575], ["Si", 0.6664, 0.1665, 0.0574], ["Si", 0.8334, 0.5004, 0.0575], ["Si", 0.0, 0.8337, 0.0575], ["Si", 0.0004, 0.3341, 0.0572], ["C", 0.1667, 0.5, 0.0718], ["C", 0.3333, 0.8333, 0.0718], ["C", 0.1667, 1.0, 0.0718], ["C", 0.3333, 0.3333, 0.0718], ["C", 0.5, 0.6667, 0.0718], ["C", 0.5, 0.1667, 0.0718], ["C", 0.6667, 0.5, 0.0718], ["C", 0.8333, 0.8333, 0.0718], ["C", 0.6667, 1.0, 0.0718], ["C", 0.8333, 0.3333, 0.0718], ["C", 0.0, 0.6667, 0.0718], ["C", 0.0, 0.1667, 0.0718], ["Si", 0.1667, 0.5, 0.1151], ["Si", 0.3333, 0.8333, 0.1151], ["Si", 0.1667, 1.0, 0.1151], ["Si", 0.3333, 0.3333, 0.1151], ["Si", 0.5, 0.6667, 0.1151], ["Si", 0.5, 0.1667, 0.1151], ["Si", 0.6667, 0.5, 0.1151], ["Si", 0.8333, 0.8333, 0.1151], ["Si", 0.6667, 1.0, 0.1151], ["Si", 0.8333, 0.3333, 0.1151], ["Si", 0.0, 0.6667, 0.1151], ["Si", 0.0, 0.1667, 0.1151], ["C", 0.1667, 0.6667, 0.1295], ["C", 0.3333, 0.0, 0.1295], ["C", 0.1667, 0.1667, 0.1295], ["C", 0.3333, 0.5, 0.1295], ["C", 0.5, 0.8333, 0.1295], ["C", 0.5, 0.3333, 0.1295], ["C", 0.6667, 0.6667, 0.1295], ["C", 0.8333, 0.0, 0.1295], ["C", 0.6667, 0.1667, 0.1295], ["C", 0.8333, 0.5, 0.1295], ["C", 0.0, 0.8333, 0.1295], ["C", 0.0, 0.3333, 0.1295], ["Si", 0.1667, 0.6667, 0.1727], ["Si", 0.3333, 0.0, 0.1727], ["Si", 0.1667, 0.1667, 0.1727], ["Si", 0.3333, 0.5, 0.1727], ["Si", 0.5, 0.8333, 0.1727], ["Si", 0.5, 0.3333, 0.1727], ["Si", 0.6667, 0.6667, 0.1727], ["Si", 0.8333, 0.0, 0.1727], ["Si", 0.6667, 0.1667, 0.1727], ["Si", 0.8333, 0.5, 0.1727], ["Si", 0.0, 0.8333, 0.1727], ["Si", 0.0, 0.3333, 0.1727], ["C", 1.0, 0.5, 0.1869], ["C", 0.1667, 0.8333, 0.1869], ["C", 0.0, 0.0, 0.1869], ["C", 0.1667, 0.3333, 0.1869], ["C", 0.3333, 0.6667, 0.1869], ["C", 0.3333, 0.1667, 0.1869], ["C", 0.5, 0.5, 0.1869], ["C", 0.6667, 0.8333, 0.1869], ["C", 0.5, 1.0, 0.1869], ["C", 0.6667, 0.3333, 0.1869], ["C", 0.8333, 0.6667, 0.1869], ["C", 0.8333, 0.1667, 0.1869], ["Si", 1.0, 0.5, 0.2302], ["Si", 0.1667, 0.8333, 0.2302], ["Si", 0.0, 0.0, 0.2302], ["Si", 0.1667, 0.3333, 0.2302], ["Si", 0.3333, 0.6667, 0.2302], ["Si", 0.3333, 0.1667, 0.2302], ["Si", 0.5, 0.5, 0.2302], ["Si", 0.6667, 0.8333, 0.2302], ["Si", 0.5, 1.0, 0.2302], ["Si", 0.6667, 0.3333, 0.2302], ["Si", 0.8333, 0.6667, 0.2302], ["Si", 0.8333, 0.1667, 0.2302], ["C", 0.1667, 0.6667, 0.2446], ["C", 0.3333, 0.0, 0.2446], ["C", 0.1667, 0.1667, 0.2446], ["C", 0.3333, 0.5, 0.2446], ["C", 0.5, 0.8333, 0.2446], ["C", 0.5, 0.3333, 0.2446], ["C", 0.6667, 0.6667, 0.2446], ["C", 0.8333, 0.0, 0.2446], ["C", 0.6667, 0.1667, 0.2446], ["C", 0.8333, 0.5, 0.2446], ["C", 0.0, 0.8333, 0.2446], ["C", 0.0, 0.3333, 0.2446], ["H", 0.1667, 0.6667, 0.2691], ["H", 0.3333, 0.0, 0.2691], ["H", 0.1667, 0.1667, 0.2691], ["H", 0.3333, 0.5, 0.2691], ["H", 0.5, 0.8333, 0.2691], ["H", 0.5, 0.3333, 0.2691], ["H", 0.6667, 0.6667, 0.2691], ["H", 0.8333, 0.0, 0.2691], ["H", 0.6667, 0.1667, 0.2691], ["H", 0.8333, 0.5, 0.2691], ["H", 0.0, 0.8333, 0.2691], ["H", 0.0, 0.3333, 0.2691], ["O", 0.3092, 0.8521, 0.9051], ["Zr", 0.0506, 0.0305, 0.7618], ["Zr", 0.9752, 0.8489, 0.9324], ["Zr", 0.6244, 0.7091, 0.8818], ["Sc", 0.3894, 0.5708, 0.6939], ["Sc", 0.8427, 0.188, 0.8524], ["O", 0.9915, 0.9948, 0.963], ["Sc", 0.9583, 0.4609, 0.812], ["O", 0.1655, 0.8442, 0.9602], ["O", 0.9967, 0.8335, 0.7826], ["O", 0.203, 0.264, 0.8486], ["Zr", 0.0084, 0.348, 0.698], ["Zr", 0.8035, 0.4817, 0.9341], ["O", 0.8826, 0.1249, 0.8996], ["O", 0.9862, 0.6672, 0.91], ["O", 0.8335, 0.165, 0.6659], ["O", 0.6936, 0.5053, 0.898], ["O", 0.43, 0.5255, 0.8946], ["O", 0.8291, 0.2774, 0.7219], ["O", 0.1682, 0.3375, 0.9607], ["Zr", 0.2161, 0.639, 0.7506], ["O", 0.4888, 0.4934, 0.9618], ["O", 0.6304, 0.1209, 0.8534], ["O", 0.5567, 0.5888, 0.7211], ["O", 0.8126, 0.2419, 0.8065], ["O", 0.8465, 0.6052, 0.7218], ["O", 0.3459, 0.8716, 0.8381], ["O", 0.146, 0.9967, 0.9077], ["O", 0.7469, 0.6962, 0.8451], ["O", 0.335, 0.1668, 0.6622], ["Sc", 0.8215, 0.6487, 0.7675], ["O", 0.0125, 0.16, 0.7132], ["O", 0.6699, 0.3348, 0.6643], ["Sc", 0.3005, 0.2065, 0.8173], ["O", 0.6708, 0.8626, 0.9621], ["O", 0.8369, 0.6645, 0.6651], ["Sc", 0.6685, 0.0104, 0.9355], ["O", 0.0256, 0.6709, 0.8337], ["O", 0.3225, 0.5786, 0.8344], ["O", 0.3167, 0.6724, 0.9618], ["O", 0.4937, 0.0075, 0.9618], ["O", 0.1574, 0.2704, 0.9043], ["O", 0.686, 0.7102, 0.7799], ["Zr", 0.8214, 0.9775, 0.6955], ["O", 0.8356, 0.3447, 0.91], ["Zr", 0.0655, 0.0847, 0.8735], ["Zr", 0.222, 0.4479, 0.8668], ["O", 0.0059, 0.9944, 0.6648], ["O", 0.4813, 0.2577, 0.8405], ["Zr", 0.864, 0.6187, 0.8654], ["O", 0.5921, 0.3156, 0.7193], ["O", 0.8741, 0.021, 0.7775], ["O", 0.8969, 0.033, 0.8437], ["O", 0.5061, 0.5024, 0.6639], ["O", 0.2026, 0.4668, 0.7198], ["O", 0.2695, 0.7886, 0.7831], ["Sc", 0.4146, 0.7582, 0.8104], ["O", 0.5455, 0.0932, 0.9068], ["O", 0.8383, 0.816, 0.8985], ["Zr", 0.4171, 0.1604, 0.7501], ["O", 0.3288, 0.1762, 0.9622], ["O", 0.6797, 0.8392, 0.6639], ["Zr", 0.3575, 0.0485, 0.9292], ["O", 0.0213, 0.3823, 0.8497], ["Zr", 0.1825, 0.6782, 0.9307], ["Sc", 0.5817, 0.7707, 0.7499], ["Zr", 0.1714, 0.8606, 0.8137], ["Sc", 0.7424, 0.1103, 0.7694], ["Zr", 0.6386, 0.171, 0.6979], ["O", 0.4413, 0.0353, 0.7172], ["O", 0.6019, 0.9034, 0.7868], ["Sc", 0.5993, 0.281, 0.8782], ["O", 0.9975, 0.5046, 0.9607], ["O", 0.3346, 0.2904, 0.7246], ["Sc", 0.3423, 0.8491, 0.6918], ["O", 0.6847, 0.9925, 0.724], ["O", 0.5755, 0.1565, 0.7726], ["O", 0.7944, 0.4844, 0.7905], ["O", 0.1449, 0.5056, 0.9067], ["O", 0.1553, 0.0062, 0.8413], ["O", 0.6623, 0.3391, 0.9635], ["O", 0.15, 0.7362, 0.7181], ["Zr", 0.4893, 0.9312, 0.8726], ["O", 0.8423, 0.669, 0.9623], ["O", 0.5128, 0.006, 0.6632], ["Zr", 0.007, 0.7884, 0.6999], ["Zr", 0.9926, 0.2985, 0.9269], ["O", 0.166, 0.8362, 0.6638], ["Sc", 0.6384, 0.3009, 0.8086], ["Zr", 0.6602, 0.5016, 0.6971], ["O", 0.7766, 0.4181, 0.849], ["Zr", 0.3532, 0.3639, 0.9295], ["O", 0.0558, 0.4888, 0.7724], ["O", 0.2576, 0.0468, 0.7827], ["O", 0.0038, 0.4816, 0.665], ["O", 0.1706, 0.3294, 0.6647], ["O", 0.3382, 0.6798, 0.6626], ["O", 0.4132, 0.744, 0.7188], ["Sc", 0.3397, 0.4084, 0.7618], ["O", 0.5808, 0.8176, 0.8459], ["O", 0.4615, 0.3341, 0.7817], ["O", 0.4214, 0.2442, 0.9072], ["O", 0.8759, 0.8621, 0.7226], ["Sc", 0.7544, 0.8663, 0.8133], ["O", 0.5835, 0.8531, 0.9029], ["O", 0.1538, 0.0001, 0.7208], ["Zr", 0.1974, 0.17, 0.6924], ["O", 0.1735, 0.2355, 0.7797], ["O", 0.387, 0.618, 0.7712], ["O", 0.8396, 0.175, 0.9619]]}, "structure_after_r2scan": {"lattice_angstrom": [[9.228, 5.328, 0.0], [-9.228, 5.328, 0.0], [0.0, 0.0, 43.749]], "sites_fractional": [["Si", 0.0018, 0.496, 0.628], ["Si", 0.1669, 0.8316, 0.6263], ["Si", 0.0012, 0.9963, 0.6264], ["Si", 0.1684, 0.3308, 0.6266], ["Si", 0.3341, 0.6674, 0.6255], ["Si", 0.3362, 0.1644, 0.6253], ["Si", 0.5019, 0.4982, 0.6263], ["Si", 0.6676, 0.8309, 0.6268], ["Si", 0.5032, 0.9989, 0.6258], ["Si", 0.6686, 0.3322, 0.6266], ["Si", 0.8342, 0.6641, 0.6271], ["Si", 0.8343, 0.1646, 0.6273], ["C", 0.1657, 0.6643, 0.6124], ["C", 0.335, 0.9973, 0.6119], ["C", 0.1675, 0.1643, 0.6122], ["C", 0.3344, 0.4987, 0.6127], ["C", 0.5023, 0.8323, 0.6118], ["C", 0.5024, 0.3325, 0.612], ["C", 0.6682, 0.6649, 0.6124], ["C", 0.8349, 0.9989, 0.6128], ["C", 0.6695, 0.1664, 0.6124], ["C", 0.8358, 0.4985, 0.613], ["C", 0.9999, 0.8306, 0.6123], ["C", 0.0012, 0.3302, 0.6128], ["Si", 0.166, 0.666, 0.5691], ["Si", 0.3335, 0.9992, 0.5688], ["Si", 0.1663, 0.1662, 0.5689], ["Si", 0.3334, 0.4996, 0.5691], ["Si", 0.5005, 0.8332, 0.5688], ["Si", 0.5007, 0.3334, 0.5689], ["Si", 0.667, 0.6663, 0.5691], ["Si", 0.8337, 0.0, 0.5692], ["Si", 0.6674, 0.1668, 0.569], ["Si", 0.8339, 0.4998, 0.5694], ["Si", 0.9997, 0.8326, 0.569], ["Si", 1.0, 0.3326, 0.5693], ["C", 0.1667, 0.5, 0.5546], ["C", 0.3333, 0.8333, 0.5546], ["C", 0.1667, 1.0, 0.5546], ["C", 0.3333, 0.3333, 0.5546], ["C", 0.5, 0.6667, 0.5546], ["C", 0.5, 0.1667, 0.5546], ["C", 0.6667, 0.5, 0.5546], ["C", 0.8333, 0.8333, 0.5546], ["C", 0.6667, 1.0, 0.5546], ["C", 0.8333, 0.3333, 0.5546], ["C", 0.0, 0.6667, 0.5546], ["C", 0.0, 0.1667, 0.5546], ["Si", 0.1667, 0.5, 0.5113], ["Si", 0.3333, 0.8333, 0.5113], ["Si", 0.1667, 1.0, 0.5113], ["Si", 0.3333, 0.3333, 0.5113], ["Si", 0.5, 0.6667, 0.5113], ["Si", 0.5, 0.1667, 0.5113], ["Si", 0.6667, 0.5, 0.5113], ["Si", 0.8333, 0.8333, 0.5113], ["Si", 0.6667, 1.0, 0.5113], ["Si", 0.8333, 0.3333, 0.5113], ["Si", 0.0, 0.6667, 0.5113], ["Si", 0.0, 0.1667, 0.5113], ["C", 0.1667, 0.6667, 0.4969], ["C", 0.3333, 0.0, 0.4969], ["C", 0.1667, 0.1667, 0.4969], ["C", 0.3333, 0.5, 0.4969], ["C", 0.5, 0.8333, 0.4969], ["C", 0.5, 0.3333, 0.4969], ["C", 0.6667, 0.6667, 0.4969], ["C", 0.8333, 0.0, 0.4969], ["C", 0.6667, 0.1667, 0.4969], ["C", 0.8333, 0.5, 0.4969], ["C", 0.0, 0.8333, 0.4969], ["C", 0.0, 0.3333, 0.4969], ["Si", 0.1667, 0.6667, 0.4537], ["Si", 0.3333, 0.0, 0.4537], ["Si", 0.1667, 0.1667, 0.4537], ["Si", 0.3333, 0.5, 0.4537], ["Si", 0.5, 0.8333, 0.4537], ["Si", 0.5, 0.3333, 0.4537], ["Si", 0.6667, 0.6667, 0.4537], ["Si", 0.8333, 0.0, 0.4537], ["Si", 0.6667, 0.1667, 0.4537], ["Si", 0.8333, 0.5, 0.4537], ["Si", 0.0, 0.8333, 0.4537], ["Si", 0.0, 0.3333, 0.4537], ["C", 1.0, 0.5, 0.4395], ["C", 0.1667, 0.8333, 0.4395], ["C", 0.0, 0.0, 0.4395], ["C", 0.1667, 0.3333, 0.4395], ["C", 0.3333, 0.6667, 0.4395], ["C", 0.3333, 0.1667, 0.4395], ["C", 0.5, 0.5, 0.4395], ["C", 0.6667, 0.8333, 0.4395], ["C", 0.5, 1.0, 0.4395], ["C", 0.6667, 0.3333, 0.4395], ["C", 0.8333, 0.6667, 0.4395], ["C", 0.8333, 0.1667, 0.4395], ["Si", 1.0, 0.5, 0.3962], ["Si", 0.1667, 0.8333, 0.3962], ["Si", 0.0, 0.0, 0.3962], ["Si", 0.1667, 0.3333, 0.3962], ["Si", 0.3333, 0.6667, 0.3962], ["Si", 0.3333, 0.1667, 0.3962], ["Si", 0.5, 0.5, 0.3962], ["Si", 0.6667, 0.8333, 0.3962], ["Si", 0.5, 1.0, 0.3962], ["Si", 0.6667, 0.3333, 0.3962], ["Si", 0.8333, 0.6667, 0.3962], ["Si", 0.8333, 0.1667, 0.3962], ["C", 0.1667, 0.6667, 0.3818], ["C", 0.3333, 0.0, 0.3818], ["C", 0.1667, 0.1667, 0.3818], ["C", 0.3333, 0.5, 0.3818], ["C", 0.5, 0.8333, 0.3818], ["C", 0.5, 0.3333, 0.3818], ["C", 0.6667, 0.6667, 0.3818], ["C", 0.8333, 0.0, 0.3818], ["C", 0.6667, 0.1667, 0.3818], ["C", 0.8333, 0.5, 0.3818], ["C", 0.0, 0.8333, 0.3818], ["C", 0.0, 0.3333, 0.3818], ["H", 0.1667, 0.6667, 0.3573], ["H", 0.3333, 0.0, 0.3573], ["H", 0.1667, 0.1667, 0.3573], ["H", 0.3333, 0.5, 0.3573], ["H", 0.5, 0.8333, 0.3573], ["H", 0.5, 0.3333, 0.3573], ["H", 0.6667, 0.6667, 0.3573], ["H", 0.8333, 0.0, 0.3573], ["H", 0.6667, 0.1667, 0.3573], ["H", 0.8333, 0.5, 0.3573], ["H", 0.0, 0.8333, 0.3573], ["H", 0.0, 0.3333, 0.3573], ["Si", 0.9986, 0.5015, 0.9997], ["Si", 0.1649, 0.8364, 0.9994], ["Si", 0.9968, 0.0011, 0.0004], ["Si", 0.1666, 0.3354, 0.999], ["Si", 0.3312, 0.6688, 0.9993], ["Si", 0.3309, 0.1695, 0.0002], ["Si", 0.4981, 0.5011, 0.9993], ["Si", 0.6657, 0.8384, 0.9992], ["Si", 0.4969, 0.0006, 0.9999], ["Si", 0.6626, 0.3327, 0.0009], ["Si", 0.832, 0.6674, 0.0006], ["Si", 0.8334, 0.1681, 0.0], ["C", 0.1642, 0.669, 0.0137], ["C", 0.331, 0.0018, 0.0138], ["C", 0.1646, 0.1685, 0.014], ["C", 0.3321, 0.5022, 0.0137], ["C", 0.4974, 0.8343, 0.0141], ["C", 0.4976, 0.3346, 0.0146], ["C", 0.6654, 0.669, 0.0131], ["C", 0.8324, 0.0024, 0.0148], ["C", 0.6654, 0.1665, 0.0141], ["C", 0.8319, 0.5002, 0.0143], ["C", 0.999, 0.8345, 0.0143], ["C", 0.0001, 0.3357, 0.0135], ["Si", 0.166, 0.6671, 0.0572], ["Si", 0.3327, 0.0, 0.0573], ["Si", 0.1663, 0.1672, 0.0573], ["Si", 0.3331, 0.5003, 0.057], ["Si", 0.4995, 0.8333, 0.0572], ["Si", 0.4993, 0.3335, 0.0575], ["Si", 0.6662, 0.6671, 0.057], ["Si", 0.8331, 0.0004, 0.0575], ["Si", 0.6664, 0.1662, 0.0574], ["Si", 0.8333, 0.5, 0.0575], ["Si", 0.0, 0.8334, 0.0575], ["Si", 0.0002, 0.3337, 0.0572], ["C", 0.1667, 0.5, 0.0718], ["C", 0.3333, 0.8333, 0.0718], ["C", 0.1667, 1.0, 0.0718], ["C", 0.3333, 0.3333, 0.0718], ["C", 0.5, 0.6667, 0.0718], ["C", 0.5, 0.1667, 0.0718], ["C", 0.6667, 0.5, 0.0718], ["C", 0.8333, 0.8333, 0.0718], ["C", 0.6667, 1.0, 0.0718], ["C", 0.8333, 0.3333, 0.0718], ["C", 0.0, 0.6667, 0.0718], ["C", 0.0, 0.1667, 0.0718], ["Si", 0.1667, 0.5, 0.1151], ["Si", 0.3333, 0.8333, 0.1151], ["Si", 0.1667, 1.0, 0.1151], ["Si", 0.3333, 0.3333, 0.1151], ["Si", 0.5, 0.6667, 0.1151], ["Si", 0.5, 0.1667, 0.1151], ["Si", 0.6667, 0.5, 0.1151], ["Si", 0.8333, 0.8333, 0.1151], ["Si", 0.6667, 1.0, 0.1151], ["Si", 0.8333, 0.3333, 0.1151], ["Si", 0.0, 0.6667, 0.1151], ["Si", 0.0, 0.1667, 0.1151], ["C", 0.1667, 0.6667, 0.1295], ["C", 0.3333, 0.0, 0.1295], ["C", 0.1667, 0.1667, 0.1295], ["C", 0.3333, 0.5, 0.1295], ["C", 0.5, 0.8333, 0.1295], ["C", 0.5, 0.3333, 0.1295], ["C", 0.6667, 0.6667, 0.1295], ["C", 0.8333, 0.0, 0.1295], ["C", 0.6667, 0.1667, 0.1295], ["C", 0.8333, 0.5, 0.1295], ["C", 0.0, 0.8333, 0.1295], ["C", 0.0, 0.3333, 0.1295], ["Si", 0.1667, 0.6667, 0.1727], ["Si", 0.3333, 0.0, 0.1727], ["Si", 0.1667, 0.1667, 0.1727], ["Si", 0.3333, 0.5, 0.1727], ["Si", 0.5, 0.8333, 0.1727], ["Si", 0.5, 0.3333, 0.1727], ["Si", 0.6667, 0.6667, 0.1727], ["Si", 0.8333, 0.0, 0.1727], ["Si", 0.6667, 0.1667, 0.1727], ["Si", 0.8333, 0.5, 0.1727], ["Si", 0.0, 0.8333, 0.1727], ["Si", 0.0, 0.3333, 0.1727], ["C", 1.0, 0.5, 0.1869], ["C", 0.1667, 0.8333, 0.1869], ["C", 0.0, 0.0, 0.1869], ["C", 0.1667, 0.3333, 0.1869], ["C", 0.3333, 0.6667, 0.1869], ["C", 0.3333, 0.1667, 0.1869], ["C", 0.5, 0.5, 0.1869], ["C", 0.6667, 0.8333, 0.1869], ["C", 0.5, 1.0, 0.1869], ["C", 0.6667, 0.3333, 0.1869], ["C", 0.8333, 0.6667, 0.1869], ["C", 0.8333, 0.1667, 0.1869], ["Si", 1.0, 0.5, 0.2302], ["Si", 0.1667, 0.8333, 0.2302], ["Si", 0.0, 0.0, 0.2302], ["Si", 0.1667, 0.3333, 0.2302], ["Si", 0.3333, 0.6667, 0.2302], ["Si", 0.3333, 0.1667, 0.2302], ["Si", 0.5, 0.5, 0.2302], ["Si", 0.6667, 0.8333, 0.2302], ["Si", 0.5, 1.0, 0.2302], ["Si", 0.6667, 0.3333, 0.2302], ["Si", 0.8333, 0.6667, 0.2302], ["Si", 0.8333, 0.1667, 0.2302], ["C", 0.1667, 0.6667, 0.2446], ["C", 0.3333, 0.0, 0.2446], ["C", 0.1667, 0.1667, 0.2446], ["C", 0.3333, 0.5, 0.2446], ["C", 0.5, 0.8333, 0.2446], ["C", 0.5, 0.3333, 0.2446], ["C", 0.6667, 0.6667, 0.2446], ["C", 0.8333, 0.0, 0.2446], ["C", 0.6667, 0.1667, 0.2446], ["C", 0.8333, 0.5, 0.2446], ["C", 0.0, 0.8333, 0.2446], ["C", 0.0, 0.3333, 0.2446], ["H", 0.1667, 0.6667, 0.2691], ["H", 0.3333, 0.0, 0.2691], ["H", 0.1667, 0.1667, 0.2691], ["H", 0.3333, 0.5, 0.2691], ["H", 0.5, 0.8333, 0.2691], ["H", 0.5, 0.3333, 0.2691], ["H", 0.6667, 0.6667, 0.2691], ["H", 0.8333, 0.0, 0.2691], ["H", 0.6667, 0.1667, 0.2691], ["H", 0.8333, 0.5, 0.2691], ["H", 0.0, 0.8333, 0.2691], ["H", 0.0, 0.3333, 0.2691], ["O", 0.3085, 0.8478, 0.9055], ["Zr", 0.0552, 0.032, 0.7617], ["Zr", 0.9712, 0.8441, 0.9328], ["Zr", 0.62, 0.7035, 0.8817], ["Sc", 0.389, 0.5676, 0.6936], ["Sc", 0.8442, 0.182, 0.8525], ["O", 0.9899, 0.9906, 0.9632], ["Sc", 0.9613, 0.4579, 0.8126], ["O", 0.165, 0.842, 0.9604], ["O", 0.9962, 0.8332, 0.783], ["O", 0.2092, 0.2642, 0.8487], ["Zr", 0.0095, 0.3447, 0.6977], ["Zr", 0.8032, 0.4777, 0.9345], ["O", 0.8827, 0.1209, 0.8997], ["O", 0.9849, 0.6636, 0.9105], ["O", 0.8321, 0.1621, 0.666], ["O", 0.6922, 0.4957, 0.8981], ["O", 0.429, 0.5198, 0.8951], ["O", 0.8304, 0.2742, 0.7217], ["O", 0.1676, 0.3342, 0.9611], ["Zr", 0.218, 0.6343, 0.7509], ["O", 0.4887, 0.4896, 0.9621], ["O", 0.6335, 0.118, 0.8545], ["O", 0.546, 0.5712, 0.7227], ["O", 0.8142, 0.2389, 0.8069], ["O", 0.8433, 0.5987, 0.7219], ["O", 0.3473, 0.8712, 0.838], ["O", 0.1416, 0.9909, 0.9078], ["O", 0.7482, 0.6937, 0.8456], ["O", 0.3344, 0.1634, 0.6624], ["Sc", 0.8237, 0.647, 0.7675], ["O", 0.0114, 0.1551, 0.7134], ["O", 0.6683, 0.3318, 0.6645], ["Sc", 0.3035, 0.2056, 0.8169], ["O", 0.6684, 0.8592, 0.9626], ["O", 0.8343, 0.6605, 0.6652], ["Sc", 0.6648, 0.0047, 0.9359], ["O", 0.0263, 0.6687, 0.8344], ["O", 0.327, 0.5855, 0.8369], ["O", 0.3161, 0.6712, 0.9622], ["O", 0.493, 0.0049, 0.9622], ["O", 0.1583, 0.2666, 0.9044], ["O", 0.6869, 0.7063, 0.7802], ["Zr", 0.8202, 0.9726, 0.6952], ["O", 0.8379, 0.3414, 0.9108], ["Zr", 0.0716, 0.0833, 0.8732], ["Zr", 0.2233, 0.4451, 0.8674], ["O", 0.0031, 0.9911, 0.6647], ["O", 0.4834, 0.2538, 0.8402], ["Zr", 0.8632, 0.6144, 0.8658], ["O", 0.5938, 0.31, 0.7197], ["O", 0.879, 0.0199, 0.778], ["O", 0.9014, 0.0286, 0.8439], ["O", 0.5055, 0.4996, 0.6641], ["O", 0.2046, 0.461, 0.7201], ["O", 0.2699, 0.7849, 0.7832], ["Sc", 0.4173, 0.7578, 0.8104], ["O", 0.5443, 0.0885, 0.9071], ["O", 0.827, 0.8027, 0.9002], ["Zr", 0.4215, 0.1551, 0.7504], ["O", 0.3287, 0.1727, 0.9624], ["O", 0.6753, 0.8346, 0.6641], ["Zr", 0.3562, 0.0433, 0.9294], ["O", 0.0227, 0.3776, 0.8502], ["Zr", 0.1815, 0.6739, 0.9311], ["Sc", 0.5836, 0.7664, 0.75], ["Zr", 0.1719, 0.8575, 0.8136], ["Sc", 0.7461, 0.1078, 0.7696], ["Zr", 0.6391, 0.1657, 0.6976], ["O", 0.4422, 0.0294, 0.7175], ["O", 0.6057, 0.9, 0.7866], ["Sc", 0.5981, 0.2763, 0.8784], ["O", 0.9977, 0.5027, 0.9611], ["O", 0.3296, 0.2735, 0.7252], ["Sc", 0.3403, 0.8435, 0.6919], ["O", 0.6855, 0.9899, 0.724], ["O", 0.578, 0.1508, 0.7733], ["O", 0.7998, 0.4848, 0.7909], ["O", 0.1469, 0.5016, 0.9074], ["O", 0.1608, 0.0063, 0.841], ["O", 0.6626, 0.3365, 0.9637], ["O", 0.1481, 0.7289, 0.7183], ["Zr", 0.4891, 0.9277, 0.8727], ["O", 0.8422, 0.6652, 0.9627], ["O", 0.5098, 0.0018, 0.6633], ["Zr", 0.004, 0.7805, 0.6997], ["Zr", 0.9923, 0.2931, 0.9271], ["O", 0.1646, 0.8321, 0.664], ["Sc", 0.6414, 0.3011, 0.8083], ["Zr", 0.6585, 0.4945, 0.697], ["O", 0.7773, 0.4143, 0.8491], ["Zr", 0.3521, 0.3582, 0.9303], ["O", 0.0592, 0.4851, 0.7731], ["O", 0.2584, 0.0437, 0.7823], ["O", 0.0036, 0.4796, 0.6652], ["O", 0.1701, 0.3259, 0.6649], ["O", 0.3359, 0.6762, 0.6628], ["O", 0.4139, 0.7392, 0.719], ["Sc", 0.3488, 0.4077, 0.7605], ["O", 0.5857, 0.8196, 0.8457], ["O", 0.4669, 0.3308, 0.7816], ["O", 0.4182, 0.2373, 0.9072], ["O", 0.8668, 0.8521, 0.7221], ["Sc", 0.7577, 0.8626, 0.8137], ["O", 0.5786, 0.8463, 0.9032], ["O", 0.1448, 0.9881, 0.72], ["Zr", 0.1939, 0.1615, 0.6921], ["O", 0.1796, 0.2367, 0.7797], ["O", 0.3885, 0.6143, 0.7721], ["O", 0.8378, 0.1706, 0.962]]}, "definitions": "The barrier for holes is the channel's valence edge less the insulator's, and that for electrons is the insulator's conduction edge less the channel's. By our own rule, the glass's valence edge passes over one filled level for every 20 anions, which in oxides usually puts it 0.2 to 0.7 eV under the highest, and with nitrogen can put it further. Its conduction edge passes over up to as many empty levels that are spread over fewer than ten atoms.", "run_times": ["r²SCAN and HSE06 on the channel's crystal (8 atoms): 8 s on 16 vCPUs (Intel Xeon).", "melt, quench and vibrations of the glass with PET-MAD, 6 runs (98 atoms): 1,811 to 2,428 s each on 4 vCPUs (AMD EPYC).", "r²SCAN relaxation of the glass in the DFT code, 6 runs (98 atoms): 125 to 551 s each on 16 vCPUs (AMD EPYC, Intel Xeon).", "levels of the glass in the DFT code, once with HSE06 and twice with dielectric-dependent PBE0, 6 runs (98 atoms): 196 to 336 s each on 16 vCPUs (AMD EPYC, Intel Xeon).", "melt and quench of the insulator on the channel with PET-MAD, 10 runs (278 atoms): 1,213 to 1,682 s each on 16 vCPUs (AMD EPYC).", "r²SCAN relaxation of the stack in the DFT code, 10 runs (374 atoms): 257 to 513 s each on 16 vCPUs (Intel Xeon)."]}